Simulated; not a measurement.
{"formula": "Ca2BiF", "space_group": "P4/nmm", "property": "orbital make-up of the electronic states", "method": {"name": "r²SCAN, with Löwdin's projections of the states", "program": "our DFT code", "known_error": "In our tests on 61 crystals, our DFT code and VASP agreed within 0.05 eV on a centre and 1 point on a share nine times in ten, but another choice of orbitals often changes a share by 10 to 60% of itself, and typically moves a centre by 0.1 eV, or by 0.3 for an early metal's d and 0.7 for a metal's p."}, "notes": ["Our DFT code projects the states on free atoms' orbitals, made orthogonal by Löwdin's method, and our own script averages over energy, so counts and shares are approximate.", "A shell's centre is the mean energy of the middle 80% of its filled states, over all its element's atoms, and its marks are the means around their 10% and 90% points. Its count includes its share of the bonds, so a formally empty shell has one too.", "What a shell has below the lowest energy that is counted, as in the 2s bands of N, O and F, is left out, so its count can be short.", "Energies are from the valence-band top, and states are counted down to −12 eV, or −17 for Bi 6s. A shell may have gaps between its marks, so its centre is a mean and needn't be a level. Weight in a distant band can pull a mark far out, and the centre too.", "The shares of the highest filled and the lowest empty state are means over any states that are degenerate with them. Those within 0.3 eV can differ, since a flatter band nearby can outweigh that state.", "The rest of the states lies in shells that aren't named, such as most elements' outer s, or in no orbital, as between the atoms. Most metals' empty p shells aren't projected on, so their neighbours' counts and shares take in part of that weight.", "The empty d shell of Ca is projected on for the shares, and not for the counts.", "The d shell of Ca is wide enough to take in part of the neighbours' states, so its weight in the filled states can be too high.", "These states are calculated without spin–orbit coupling, which would split Bi 6p, and could mix or swap the make-up of the band edges.", "The remaining notes are on the crystal's structure and ground state.", "The ground state's two gaps alone don't show whether spin–orbit coupling has inverted the bands.", "Without spin–orbit coupling, the gap in r²SCAN of a compound of Pb, Bi or Po can be far wider than the real one, as it is in PbTe and Bi₂Te₃.", "With spin–orbit coupling a gap in r²SCAN is usually too narrow, unless the bands are inverted, so it needn't be nearer the real one than the gap without."], "values": {"filled_shells": {"Bi 6s": {"electrons_per_atom": 1.8, "centre_eV": -10.12, "lower_mark_eV": -10.3, "upper_mark_eV": -9.4}, "Bi 6p": {"electrons_per_atom": 5.0, "centre_eV": -1.45, "lower_mark_eV": -2.4, "upper_mark_eV": -0.7}, "F 2p": {"electrons_per_atom": 5.8, "centre_eV": -7.7, "lower_mark_eV": -8.0, "upper_mark_eV": -7.5}}, "shares_within_0.3_eV_of_the_valence_band_top_percent": {"Bi 6p": 82, "Ca 3d": 15, "F 2p": 1, "the rest": 3}, "shares_within_0.3_eV_of_the_conduction_band_bottom_percent": {"Ca 3d": 97, "Bi 6p": 1, "the rest": 1}, "shares_of_the_highest_filled_state_percent": {"Bi 6p": 86, "Ca 3d": 11, "F 2p": 1, "the rest": 2}, "shares_of_the_lowest_empty_state_percent": {"Ca 3d": 99, "the rest": 1}}, "structure": {"origin_choice": 2, "cell": {"a": 4.678, "c": 8.857}, "sites": [["Ca", "2a", 0.75, 0.25, 0], ["Ca", "2c", 0.25, 0.25, 0.3498], ["Bi", "2c", 0.25, 0.25, 0.7162], ["F", "2c", 0.25, 0.25, 0.0825]], "relaxed_in": "r²SCAN", "starting_structure": "a calculated one from the Alexandria database"}, "ground_state": {"method": "r²SCAN", "program": "our DFT code", "energy_above_hull_meV_per_atom": 63, "magnetic_order": "none"}, "notes_on_the_results": {"notes": ["The remaining notes are on the crystal's structure and ground state.", "Another structure of this formula, one from Alexandria in space group P2_1/c, lies 49 meV per atom below the crystal."]}, "run_times": {"this_property": ["Our DFT code, r²SCAN single point with density of states, 2 runs (8 atoms, 108 k-points, 1,008-point k-mesh for the density of states): 5 to 8 s each on 16 vCPUs.", "Of these, the runs added for the analysis of the shells (methods run: r²SCAN) used 80 vCPU-seconds.", "Of these, the runs added for the analysis of the band edges (methods run: r²SCAN) used 2.1 vCPU-minutes.", "A calculation may also rest on runs that weren't added for it."]}}